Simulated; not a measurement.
{"material": "β-Ga₂O₃/β-AlGaO₃ on β-Al₀.₂₅Ga₁.₇₅O₃(−201)", "family": "junctions of β-Ga₂O₃'s alloys", "design": {"substrate": "beta-Al0.25Ga1.75O3", "face": "-201", "first": "beta-Ga2O3", "second": "beta-AlGaO3"}, "junction": "β-Ga₂O₃/β-AlGaO₃ on β-Al₀.₂₅Ga₁.₇₅O₃(−201)", "structure": "β-gallia", "substrate": "β-Al₀.₂₅Ga₁.₇₅O₃", "face": "(−201)", "method": {"program": "dft", "version": "0.2.0 for most permittivities and relaxations of superlattices", "settings": "PAW at 520 eV. Each layer is relaxed in r²SCAN as a strained bulk crystal. Its band edges are those of a dielectric-dependent hybrid, which is PBE0 with its share of exact exchange set once to the inverse of the layer's electronic permittivity in r²SCAN. r²SCAN adds the shifts from a finer k-mesh and from spin–orbit coupling. The potentials at the atoms of an r²SCAN superlattice line up the two layers, whose middles are held while the interfaces relax, and the barriers are the mean of its two interfaces'."}, "check_against_measurements": {"summary": "The barrier for electrons was compared with 10 measured junctions of β-(Al,Ga)₂O₃ on β-Ga₂O₃ (Bhuiyan et al., 2020, 2021 and 2023; Wakabayashi et al., 2018), each a valence offset from photoemission plus measured gaps, with up to 52% Al, which was rounded to eighths. Its mean error was 0.07 eV in a value and 0.12 eV in a change between two junctions, but nine of the ten come from one laboratory and are uncertain by 0.15 to 0.2 eV, and four are on (100), which isn't offered here since its calculated value depends by up to 0.2 eV on where the alloy's cell is cut. The barrier for holes, on which the type of alignment rests, failed its check, and the face's effect, alloys with In or more Al, other substrates and the gaps are unchecked.", "properties": {"barrier for electrons": {"bar": "met", "least_change_taken_as_resolved": "0.2 eV"}}, "failed": {"barrier for holes": "an error in a change of 0.133 eV, against a bar of 0.06 and 0.125 for predicting no change"}}, "warnings": "An alloy is one small ordered cell, the interfaces are undoped, and the atoms don't vibrate. Whether a layer could be grown, or would relax its strain, separate or take another structure, is untested.", "definitions": "The barrier for electrons is the second layer's conduction edge less the first's, and that for holes is the first's valence edge less the second's. Of the four methods, the last is the result, and the only one that the check against measurements speaks of. The substrate only sets the lattice in the plane. Strain is positive under tension, against a lattice that in an alloy is interpolated linearly between calculated ones.", "barriers_from_the_first_layer_into_the_second_eV": {"r²SCAN": {"electrons": 0.784, "holes": -0.053}, "HSE06": {"electrons": 0.733, "holes": -0.043}, "dielectric-dependent hybrid": {"electrons": 0.857, "holes": 0.169}, "that hybrid with spin–orbit coupling": {"electrons": 0.856, "holes": 0.169}}, "calculated_alignment": "straddling (type I)", "layers": [{"material": "β-Ga₂O₃", "is_an_ordered_model_of_an_alloy": false, "strains_along_the_cell_vectors_in_the_plane_percent": [-0.47, -0.53], "principal_strains_in_the_plane_percent": [-0.53, -0.47], "strain_along_the_growth_percent": 0.39, "mean_bonds_A": {"Ga–O": 1.993, "Ga–O in tetrahedra": 1.842}, "electronic_permittivity_r2scan": 3.76, "share_of_exact_exchange": 0.266, "orbitals_of_the_edges_r2scan": {"valence": {"O 2p": 0.986, "Ga 3d": 0.007}, "conduction": {"O 2s": 0.32, "O 2p": 0.009, "Ga 4s": 0.658, "Ga 4p": 0.013}}, "gap_eV": {"r²SCAN": 3.064, "HSE06": 4.227, "dielectric-dependent hybrid": 5.117, "that hybrid with spin–orbit coupling": 5.118}, "structure_before_relaxing_A": {"symbols": ["O", "O", "O", "O", "O", "O", "O", "O", "O", "O", "O", "O", "Ga", "Ga", "Ga", "Ga", "Ga", "Ga", "Ga", "Ga"], "cell": [[14.667511, 0.0, 0.0], [0.0, 3.023, 0.0], [3.436905, 0.0, 4.704784]], "positions": [[3.283288, 0.0, 1.020938], [10.617044, 1.5115, 1.020938], [13.003491, 0.0, 1.035052], [5.669735, 1.5115, 1.035052], [8.185865, 0.0, 1.246768], [15.519621, 1.5115, 1.246768], [9.918551, 0.0, 3.458016], [2.584795, 1.5115, 3.458016], [5.100925, 0.0, 3.669731], [12.434681, 1.5115, 3.669731], [14.821129, 0.0, 3.683846], [7.487373, 1.5115, 3.683846], [5.007575, 0.0, 0.028229], [12.341331, 1.5115, 0.028229], [13.096841, 0.0, 4.676555], [5.763085, 1.5115, 4.676555], [14.670644, 0.0, 1.811342], [7.336888, 1.5115, 1.811342], [3.433773, 0.0, 2.893442], [10.767528, 1.5115, 2.893442]]}, "structure_after_relaxing_A": {"symbols": ["O", "O", "O", "O", "O", "O", "O", "O", "O", "O", "O", "O", "Ga", "Ga", "Ga", "Ga", "Ga", "Ga", "Ga", "Ga"], "cell": [[14.667511, 0.0, 0.0], [0.0, 3.023, 0.0], [3.411629, 0.0, 4.708847]], "positions": [[3.278604, 0.0, 1.019244], [10.61236, 1.5115, 1.019244], [13.001489, 0.0, 1.038596], [5.667734, 1.5115, 1.038596], [8.178199, 0.0, 1.242697], [15.511955, 1.5115, 1.242697], [9.900941, 0.0, 3.466151], [2.567186, 1.5115, 3.466151], [5.077651, -0.0, 3.670251], [12.411407, 1.5115, 3.670251], [14.800536, 0.0, 3.689603], [7.466781, 1.5115, 3.689603], [5.018521, 0.0, 0.01266], [12.352277, 1.5115, 0.01266], [13.060619, 0.0, 4.696187], [5.726863, 1.5115, 4.696187], [14.653592, 0.0, 1.829856], [7.319836, 1.5115, 1.829856], [3.425548, 0.0, 2.878992], [10.759304, 1.5115, 2.878992]]}}, {"material": "β-AlGaO₃", "is_an_ordered_model_of_an_alloy": true, "strains_along_the_cell_vectors_in_the_plane_percent": [1.42, 1.65], "principal_strains_in_the_plane_percent": [1.42, 1.65], "strain_along_the_growth_percent": -1.12, "mean_bonds_A": {"Al–O": 1.949, "Ga–O in tetrahedra": 1.851}, "electronic_permittivity_r2scan": 3.37, "share_of_exact_exchange": 0.297, "orbitals_of_the_edges_r2scan": {"valence": {"O 2p": 0.984, "Ga 3d": 0.01}, "conduction": {"O 2s": 0.308, "O 2p": 0.055, "Al 3s": 0.21, "Ga 4s": 0.423}}, "gap_eV": {"r²SCAN": 3.795, "HSE06": 4.918, "dielectric-dependent hybrid": 6.143, "that hybrid with spin–orbit coupling": 6.143}, "structure_before_relaxing_A": {"symbols": ["O", "O", "O", "O", "O", "O", "O", "O", "O", "O", "O", "O", "Al", "Al", "Al", "Al", "Ga", "Ga", "Ga", "Ga"], "cell": [[14.667511, 0.0, 0.0], [0.0, 3.023, 0.0], [3.340329, 0.0, 4.571754]], "positions": [[3.262331, 0.0, 0.992071], [10.596086, 1.5115, 0.992071], [12.982244, 0.0, 1.005786], [5.648489, 1.5115, 1.005786], [8.160273, 0.0, 1.211515], [15.494028, 1.5115, 1.211515], [9.847567, 0.0, 3.360239], [2.513812, 1.5115, 3.360239], [5.025596, 0.0, 3.565968], [12.359351, 1.5115, 3.565968], [14.745509, 0.0, 3.579683], [7.411754, 1.5115, 3.579683], [5.006996, 0.0, 0.027431], [12.340751, 1.5115, 0.027431], [13.000844, 0.0, 4.544323], [5.667089, 1.5115, 4.544323], [14.633462, 0.0, 1.760125], [7.299706, 1.5115, 1.760125], [3.374378, 0.0, 2.811629], [10.708134, 1.5115, 2.811629]]}, "structure_after_relaxing_A": {"symbols": ["O", "O", "O", "O", "O", "O", "O", "O", "O", "O", "O", "O", "Al", "Al", "Al", "Al", "Ga", "Ga", "Ga", "Ga"], "cell": [[14.667511, 0.0, 0.0], [0.0, 3.023, 0.0], [3.435719, 0.0, 4.562128]], "positions": [[3.306343, -0.0, 0.970176], [10.640098, 1.5115, 0.970176], [12.993099, -0.0, 0.953785], [5.659343, 1.5115, 0.953785], [8.232356, -0.0, 1.167395], [15.566112, 1.5115, 1.167395], [9.870874, -0.0, 3.394734], [2.537118, 1.5115, 3.394734], [5.110132, 0.0, 3.608343], [12.443887, 1.5115, 3.608343], [14.796887, 0.0, 3.591952], [7.463132, 1.5115, 3.591952], [4.98581, 0.0, 0.01459], [12.319565, 1.5115, 0.01459], [13.117421, -0.0, 4.547538], [5.783665, 1.5115, 4.547538], [14.66519, -0.0, 1.722855], [7.331434, 1.5115, 1.722855], [3.43804, -0.0, 2.839273], [10.771796, 1.5115, 2.839273]]}}], "superlattice": {"thicknesses_A": {"β-AlGaO₃": 13.7, "β-Ga₂O₃": 14.1}, "atoms_held": [1, 4, 7, 10, 13, 16, 19, 22, 25, 28, 31, 34, 37, 40, 43, 46, 49, 52, 55, 58, 61, 64, 67, 70, 73, 76, 79, 82, 85, 88, 91, 94, 97, 100, 103, 106, 109, 112, 115, 118], "structure_before_relaxing_A": {"symbols": ["O", "O", "O", "O", "O", "O", "O", "O", "O", "O", "O", "O", "O", "O", "O", "O", "O", "O", "O", "O", "O", "O", "O", "O", "O", "O", "O", "O", "O", "O", "O", "O", "O", "O", "O", "O", "Al", "Al", "Al", "Al", "Al", "Al", "Al", "Al", "Al", "Al", "Al", "Al", "Ga", "Ga", "Ga", "Ga", "Ga", "Ga", "Ga", "Ga", "Ga", "Ga", "Ga", "Ga", "O", "O", "O", "O", "O", "O", "O", "O", "O", "O", "O", "O", "O", "O", "O", "O", "O", "O", "O", "O", "O", "O", "O", "O", "O", "O", "O", "O", "O", "O", "O", "O", "O", "O", "O", "O", "Ga", "Ga", "Ga", "Ga", "Ga", "Ga", "Ga", "Ga", "Ga", "Ga", "Ga", "Ga", "Ga", "Ga", "Ga", "Ga", "Ga", "Ga", "Ga", "Ga", "Ga", "Ga", "Ga", "Ga"], "cell": [[14.667511, 0.0, 0.0], [0.0, 3.023, 0.0], [5.874533, 0.0, 27.812925]], "positions": [[3.306343, 0.0, 0.970176], [6.742062, 0.0, 5.532304], [10.177781, 0.0, 10.094432], [10.640098, 1.5115, 0.970176], [14.075817, 1.5115, 5.532304], [2.844025, 1.5115, 10.094432], [12.993099, 0.0, 0.953785], [1.761307, 0.0, 5.515913], [5.197026, 0.0, 10.078041], [5.659343, 1.5115, 0.953785], [9.095062, 1.5115, 5.515913], [12.530781, 1.5115, 10.078041], [8.232356, 0.0, 1.167395], [11.668075, 0.0, 5.729523], [15.103794, 0.0, 10.291651], [0.898601, 1.5115, 1.167395], [4.33432, 1.5115, 5.729523], [7.770039, 1.5115, 10.291651], [9.870874, 0.0, 3.394734], [13.306593, 0.0, 7.956862], [16.742312, 0.0, 12.51899], [2.537118, 1.5115, 3.394734], [5.972837, 1.5115, 7.956862], [9.408556, 1.5115, 12.51899], [5.110132, 0.0, 3.608343], [8.545851, 0.0, 8.170471], [11.98157, 0.0, 12.732599], [12.443887, 1.5115, 3.608343], [15.879606, 1.5115, 8.170471], [4.647814, 1.5115, 12.732599], [14.796887, 0.0, 3.591952], [3.565095, 0.0, 8.15408], [7.000814, 0.0, 12.716208], [7.463132, 1.5115, 3.591952], [10.898851, 1.5115, 8.15408], [14.33457, 1.5115, 12.716208], [4.98581, 0.0, 0.01459], [8.421529, 0.0, 4.576718], [11.857248, 0.0, 9.138846], [12.319565, 1.5115, 0.01459], [1.087773, 1.5115, 4.576718], [4.523492, 1.5115, 9.138846], [13.117421, 0.0, 4.547538], [16.55314, 0.0, 9.109666], [5.321348, 0.0, 13.671794], [5.783665, 1.5115, 4.547538], [9.219384, 1.5115, 9.109666], [12.655103, 1.5115, 13.671794], [14.66519, 0.0, 1.722855], [3.433398, 0.0, 6.284983], [6.869117, 0.0, 10.847111], [7.331434, 1.5115, 1.722855], [10.767153, 1.5115, 6.284983], [14.202872, 1.5115, 10.847111], [3.43804, 0.0, 2.839273], [6.873759, 0.0, 7.401401], [10.309478, 0.0, 11.963529], [10.771796, 1.5115, 2.839273], [14.207515, 1.5115, 7.401401], [2.975723, 1.5115, 11.963529], [13.585761, 0.0, 14.705628], [16.99739, 0.0, 19.414475], [5.741508, 0.0, 24.123322], [6.252006, 1.5115, 14.705628], [9.663635, 1.5115, 19.414475], [13.075264, 1.5115, 24.123322], [8.641135, 0.0, 14.72498], [12.052764, 0.0, 19.433827], [15.464393, 0.0, 24.142674], [15.974891, 1.5115, 14.72498], [4.719009, 1.5115, 19.433827], [8.130638, 1.5115, 24.142674], [3.817845, 0.0, 14.929081], [7.229474, 0.0, 19.637928], [10.641103, 0.0, 24.346775], [11.151601, 1.5115, 14.929081], [14.56323, 1.5115, 19.637928], [17.974859, 1.5115, 24.346775], [5.540587, 0.0, 17.152535], [8.952216, 0.0, 21.861382], [12.363845, 0.0, 26.570229], [12.874343, 1.5115, 17.152535], [16.285972, 1.5115, 21.861382], [19.697601, 1.5115, 26.570229], [15.384808, 0.0, 17.356635], [18.796437, 0.0, 22.065482], [7.540555, 0.0, 26.774329], [8.051053, 1.5115, 17.356635], [11.462682, 1.5115, 22.065482], [14.874311, 1.5115, 26.774329], [10.440182, 0.0, 17.375987], [13.851811, 0.0, 22.084834], [17.26344, 0.0, 26.793681], [17.773938, 1.5115, 17.375987], [6.518056, 1.5115, 22.084834], [9.929685, 1.5115, 26.793681], [15.325678, 0.0, 13.699044], [4.069796, 0.0, 18.407891], [7.481425, 0.0, 23.116738], [7.991923, 1.5115, 13.699044], [11.403552, 1.5115, 18.407891], [14.815181, 1.5115, 23.116738], [8.700265, 0.0, 18.382571], [12.111894, 0.0, 23.091418], [15.523523, 0.0, 27.800265], [16.03402, 1.5115, 18.382571], [19.445649, 1.5115, 23.091418], [8.189767, 1.5115, 27.800265], [10.293238, 0.0, 15.51624], [13.704867, 0.0, 20.225087], [17.116496, 0.0, 24.933934], [17.626993, 1.5115, 15.51624], [6.371111, 1.5115, 20.225087], [9.78274, 1.5115, 24.933934], [13.732705, 0.0, 16.565376], [17.144334, 0.0, 21.274223], [5.888452, 0.0, 25.98307], [6.39895, 1.5115, 16.565376], [9.810579, 1.5115, 21.274223], [13.222208, 1.5115, 25.98307]]}, "structure_after_relaxing_A": {"symbols": ["O", "O", "O", "O", "O", "O", "O", "O", "O", "O", "O", "O", "O", "O", "O", "O", "O", "O", "O", "O", "O", "O", "O", "O", "O", "O", "O", "O", "O", "O", "O", "O", "O", "O", "O", "O", "Al", "Al", "Al", "Al", "Al", "Al", "Al", "Al", "Al", "Al", "Al", "Al", "Ga", "Ga", "Ga", "Ga", "Ga", "Ga", "Ga", "Ga", "Ga", "Ga", "Ga", "Ga", "O", "O", "O", "O", "O", "O", "O", "O", "O", "O", "O", "O", "O", "O", "O", "O", "O", "O", "O", "O", "O", "O", "O", "O", "O", "O", "O", "O", "O", "O", "O", "O", "O", "O", "O", "O", "Ga", "Ga", "Ga", "Ga", "Ga", "Ga", "Ga", "Ga", "Ga", "Ga", "Ga", "Ga", "Ga", "Ga", "Ga", "Ga", "Ga", "Ga", "Ga", "Ga", "Ga", "Ga", "Ga", "Ga"], "cell": [[14.667511, 0.0, 0.0], [0.0, 3.023, 0.0], [5.874533, 0.0, 27.812925]], "positions": [[3.347678, 0.0, 0.959208], [6.742062, 0.0, 5.532304], [10.181659, 0.0, 10.088474], [10.681433, 1.5115, 0.959208], [14.075817, 1.5115, 5.532304], [2.847903, 1.5115, 10.088474], [12.998051, 0.0, 0.918187], [1.761307, 0.0, 5.515913], [5.19593, -0.0, 10.081398], [5.664296, 1.5115, 0.918187], [9.095062, 1.5115, 5.515913], [12.529686, 1.5115, 10.081398], [8.18956, -0.0, 1.181517], [11.668075, 0.0, 5.729523], [15.104441, -0.0, 10.299904], [0.855804, 1.5115, 1.181517], [4.33432, 1.5115, 5.729523], [7.770686, 1.5115, 10.299904], [9.870227, 0.0, 3.386481], [13.306593, 0.0, 7.956862], [16.785108, 0.0, 12.504868], [2.536471, 1.5115, 3.386481], [5.972837, 1.5115, 7.956862], [9.451353, 1.5115, 12.504868], [5.111227, 0.0, 3.604987], [8.545851, 0.0, 8.170471], [11.976617, -0.0, 12.768198], [12.444982, 1.5115, 3.604987], [15.879606, 1.5115, 8.170471], [4.642861, 1.5115, 12.768198], [14.793009, -0.0, 3.597911], [3.565095, 0.0, 8.15408], [6.95948, -0.0, 12.727176], [7.459254, 1.5115, 3.597911], [10.898851, 1.5115, 8.15408], [14.293235, 1.5115, 12.727176], [5.010314, 0.0, -0.028686], [8.421529, 0.0, 4.576718], [11.858271, 0.0, 9.136734], [12.344069, 1.5115, -0.028686], [1.087773, 1.5115, 4.576718], [4.524516, 1.5115, 9.136734], [13.116397, -0.0, 4.549651], [16.55314, 0.0, 9.109666], [5.296844, -0.0, 13.71507], [5.782642, 1.5115, 4.549651], [9.219384, 1.5115, 9.109666], [12.630599, 1.5115, 13.71507], [14.636101, -0.0, 1.733248], [3.433398, 0.0, 6.284983], [6.867119, -0.0, 10.858658], [7.302346, 1.5115, 1.733248], [10.767153, 1.5115, 6.284983], [14.200875, 1.5115, 10.858658], [3.440038, 0.0, 2.827726], [6.873759, 0.0, 7.401401], [10.338567, 0.0, 11.953136], [10.773793, 1.5115, 2.827726], [14.207515, 1.5115, 7.401401], [3.004812, 1.5115, 11.953136], [13.548421, -0.0, 14.715369], [16.99739, 0.0, 19.414475], [5.737059, -0.0, 24.131], [6.214665, 1.5115, 14.715369], [9.663635, 1.5115, 19.414475], [13.070814, 1.5115, 24.131], [8.643039, -0.0, 14.756164], [12.052764, 0.0, 19.433827], [15.465568, 0.0, 24.139488], [15.976794, 1.5115, 14.756164], [4.719009, 1.5115, 19.433827], [8.131813, 1.5115, 24.139488], [3.862049, 0.0, 14.914966], [7.229474, 0.0, 19.637928], [10.639555, 0.0, 24.338952], [11.195805, 1.5115, 14.914966], [14.56323, 1.5115, 19.637928], [17.97331, 1.5115, 24.338952], [5.542136, -0.0, 17.160358], [8.952216, 0.0, 21.861382], [12.319641, -0.0, 26.584344], [12.875891, 1.5115, 17.160358], [16.285972, 1.5115, 21.861382], [19.653396, 1.5115, 26.584344], [15.383633, -0.0, 17.359821], [18.796437, 0.0, 22.065482], [7.538651, 0.0, 26.743145], [8.049877, 1.5115, 17.359821], [11.462682, 1.5115, 22.065482], [14.872407, 1.5115, 26.743145], [10.444631, 0.0, 17.368309], [13.851811, 0.0, 22.084834], [17.30078, 0.0, 26.78394], [17.778387, 1.5115, 17.368309], [6.518056, 1.5115, 22.084834], [9.967025, 1.5115, 26.78394], [15.302525, -0.0, 13.741476], [4.069796, 0.0, 18.407891], [7.480424, -0.0, 23.119356], [7.96877, 1.5115, 13.741476], [11.403552, 1.5115, 18.407891], [14.81418, 1.5115, 23.119356], [8.701266, 0.0, 18.379953], [12.111894, 0.0, 23.091418], [15.546676, 0.0, 27.757833], [16.035021, 1.5115, 18.379953], [19.445649, 1.5115, 23.091418], [8.212921, 1.5115, 27.757833], [10.324294, 0.0, 15.504552], [13.704867, 0.0, 20.225087], [17.118197, 0.0, 24.924743], [17.658049, 1.5115, 15.504552], [6.371111, 1.5115, 20.225087], [9.784441, 1.5115, 24.924743], [13.731005, -0.0, 16.574566], [17.144334, 0.0, 21.274223], [5.857397, -0.0, 25.994757], [6.397249, 1.5115, 16.574566], [9.810579, 1.5115, 21.274223], [13.191152, 1.5115, 25.994757]]}}, "run_times": ["r²SCAN relaxation of a strained layer in the DFT code, 2 runs (20 atoms): 17 to 35 s each on 16 vCPUs (AMD EPYC, Intel Xeon).", "r²SCAN bands and permittivity of a strained layer in the DFT code, 2 runs (20 atoms): 119 to 167 s each on 16 vCPUs (AMD EPYC).", "r²SCAN, HSE06, dielectric-dependent hybrid and spin–orbit levels of a strained layer in the DFT code, 2 runs (20 atoms): 42 to 60 s each on 16 vCPUs (AMD EPYC, Intel Xeon).", "r²SCAN relaxation of the superlattice (120 atoms): 52 s on 16 vCPUs (AMD EPYC)."]}